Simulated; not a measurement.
{"material": "Y₃Ge₅ on GaN(0001)", "family": "contacts to nitride semiconductors", "design": {"semiconductor": "GaN", "face": "(0001)", "contact": "Y3Ge5"}, "name": "Y₃Ge₅ on GaN(0001)", "semiconductor": "GaN", "semiconductor_face": "(0001)", "contact": "Y3Ge5", "contact_structure": "AlB₂ type with ordered vacancies", "contact_space_group": "P-62m", "spin": "none, so any magnetic order is left out", "terminating_element": null, "segregated_element": null, "method": "Periodic cells of alternating semiconductor and contact, each with two interfaces and its own orientation of the contact, which takes the strain. The learned potential PET-MAD chose each cell's endings and arrangement. Our DFT code then relaxed all but the semiconductor's middle in r²SCAN (PAW, 480 eV). A barrier joins r²SCAN's Fermi level to the bulk's HSE06 band edges through the electrostatic potential in that middle, with spin–orbit coupling in the valence edge. It is the named face's, and the interface energy is the mean of that face's and the opposite one's. The interface energy is against the bulk semiconductor and the strained contact, whose strain energy is the learned potential's, at the chemical potentials given, which are in the middle of any range that is left free, and against the pure element for any added atoms. That with no reservoir has each cell at the potentials that favour it least, of those that the two crystals allow. A relaxation has settled once its forces are under 0.12 eV/Å and the next step promises under 0.03 eV, or once they are under 0.35 eV/Å and two steps have gained under 0.03 eV.", "check_against_measurements": {"summary": "This method failed its comparison with measurements on such contacts. Against published electron barriers of 13 contacts on GaN and AlN, it was 1.16 eV off (root mean square), though studies of n-type and p-type layers differ by more than that among themselves. Within one study, the difference between two contacts was 1.00 eV off, which is worse than the 0.42 eV of predicting none. AlGaN₂, BN, most compounds and interface energies are unchecked. That comparison came before the search was made to favour stoichiometric faces, and a rerun of most of its cases was still worse than predicting none. The calculated gaps of GaN and AlN are 3.15 and 5.61 eV, against a measured 3.43 (Liu et al., MRS Proceedings) and 6.02 (Physical Review B 82, 075208, 2010). So these values are this method's, and aren't known to be a real contact's.", "properties": {}}, "notes": ["with one cell, the barrier is that of the arrangement found, and another search could give a different one", "on this polar face the barrier is rough, as the potential's slope in the semiconductor's middle is followed in a straight line to the face", "every interface is clean and at 0 K; the search lets the outer 3 to 4 Å of each crystal mix, which for a reactive metal can take up most or all of the contact, as that may be only 11 Å thick", "the search is short and can miss the lowest arrangement, and the barriers have no image lowering or band bending", "the k-mesh is shifted to leave out the zone's centre, so states at a band's very edge aren't sampled; a negative barrier means that the Fermi level lies in the band, and its size is rough", "VASP supplied the band edges' small steps from the k-mesh to the true extrema, and the spin–orbit shift", "in choosing the cells, any more or less N than a stoichiometric face has was priced at whichever end of the semiconductor's range of chemical potentials favours it least", "the search could add or remove outer atoms, so the element that meets the contact needn't be the one that usually ends this face"], "electron_barrier_eV": 1.91, "hole_barrier_eV": 1.24, "hse06_band_gap_eV": 3.15, "interface_energy_J_per_m2": 0.98, "interface_energy_with_no_reservoir_J_per_m2": 1.87, "values_are": "means over the cells", "cells_without_a_result": 0, "barrier_standard_error_eV": 0.27, "barrier_standard_error_is": "from the 0.27 eV by which such a contact's cells usually scatter", "chemical_potentials_against_the_elements_eV": {"Ga": -0.65, "N": -0.65, "Y": -1.02, "Ge": -0.61}, "cells": [{"contact_face": "(10-10)", "contact_strains_percent": [5.9, 1.1], "area_angstrom2": 61.6, "formula": "Ga56Ge27N59Y21", "electron_barrier_eV": 1.91, "hole_barrier_eV": 1.24, "interface_energy_J_per_m2": 0.98, "rough_electron_barrier_at_the_opposite_face_eV": 0.25, "depth_of_the_deepest_atom_whose_bonding_differs_from_the_bulks_angstrom": 5.2, "k_mesh": [4, 4, 1], "largest_force_eV_per_angstrom": 0.117, "relaxation_settled": true, "thickest_mixed_layer_angstrom": 0.6, "contact_atoms": 48, "contact_atoms_over_3.6_angstrom_from_the_semiconductors": 35, "structure_from_the_learned_potential": {"lattice_angstrom": [[-1.594, 8.284, 0.0], [-6.377, -5.523, 0.0], [1.48, 3.064, 39.6]], "species": ["Y", "Y", "Ge", "Ge", "Ge", "Ge", "Ge", "Y", "Y", "Y", "Y", "N", "N", "N", "N", "N", "N", "N", "Ga", "Ga", "Ga", "Ga", "Ga", "Ga", "Ga", "N", "N", "N", "N", "N", "N", "N", "Ga", "Ga", "Ga", "Ga", "Ga", "Ga", "Ga", "N", "N", "N", "N", "N", "N", "N", "Ga", "Ga", "Ga", "Ga", "Ga", "Ga", "Ga", "N", "N", "N", "N", "N", "N", "N", "Ga", "Ga", "Ga", "Ga", "Ga", "Ga", "Ga", "N", "N", "N", "N", "N", "N", "N", "Ga", "Ga", "Ga", "Ga", "Ga", "Ga", "Ga", "N", "N", "N", "N", "N", "N", "N", "Ga", "Ga", "Ga", "Ga", "Ga", "Ga", "Ga", "N", "N", "N", "N", "N", "N", "N", "Ga", "Ga", "Ga", "Ga", "Ga", "Ga", "Ga", "Ga", "Ga", "Ga", "N", "N", "Ga", "N", "N", "N", "Ga", "N", "Ga", "N", "Ga", "Y", "N", "Y", "N", "N", "Ge", "Y", "Ge", "Ge", "Y", "Y", "Ge", "Ge", "Ge", "Y", "Y", "Ge", "Ge", "Ge", "Ge", "Ge", "Ge", "Y", "Y", "Y", "Y", "Ge", "Ge", "Ge", "Ge", "Y", "Y", "Ge", "Ge", "Ge", "Ge", "Ge", "Ge", "Y", "Y"], "cartesian_positions_angstrom": [[-2.132, 2.034, -15.441], [-5.11, -0.695, -15.461], [-5.192, 2.502, -15.127], [-1.771, -1.459, -14.492], [-1.631, 4.854, -14.598], [-5.473, -3.815, -14.401], [-4.19, 1.115, -13.436], [-6.979, 1.516, -12.854], [-4.003, 4.127, -12.701], [-6.218, -1.848, -12.32], [-1.718, 0.707, -12.259], [-1.524, 2.718, -10.901], [-6.403, 0.013, -10.868], [-1.594, 8.206, -10.839], [-3.249, 5.428, -10.78], [-4.811, 2.868, -10.747], [-4.816, -2.693, -10.72], [-3.095, 0.033, -10.645], [-1.636, 4.61, -10.089], [-3.239, 1.914, -10.062], [-6.329, 1.862, -10.036], [-4.709, -0.832, -10.047], [-6.315, -3.749, -10.017], [-1.58, -1.065, -10.012], [-4.863, 4.658, -9.957], [-1.587, 4.592, -8.151], [-3.187, 1.868, -8.126], [-6.37, 1.838, -8.118], [-6.374, -3.702, -8.11], [-4.781, -0.898, -8.115], [-1.575, -0.949, -8.093], [-4.798, 4.62, -8.05], [-3.174, 0.013, -7.471], [-6.379, -0.003, -7.462], [-1.591, 2.762, -7.463], [-4.781, 2.767, -7.439], [-4.796, -2.736, -7.436], [-7.965, 2.746, -7.441], [-3.177, 5.505, -7.43], [-4.788, -2.754, -5.506], [-6.379, 0.001, -5.523], [-3.183, 0.003, -5.527], [-4.783, 2.758, -5.508], [0.003, -0.0, -5.511], [-1.591, 2.762, -5.525], [-3.182, 5.517, -5.502], [-6.377, -3.68, -4.86], [-1.588, 4.599, -4.858], [-4.78, -0.912, -4.863], [-6.376, 1.838, -4.859], [-1.594, -0.92, -4.862], [-3.184, 1.841, -4.863], [-4.785, 4.602, -4.86], [-6.377, -3.682, -2.917], [-1.594, 4.602, -2.917], [-4.783, -0.92, -2.917], [-6.377, 1.841, -2.917], [-1.594, -0.92, -2.917], [-3.188, 1.841, -2.917], [-4.783, 4.602, -2.917], [-4.783, -2.761, -2.277], [-6.377, 0.0, -2.277], [-3.188, 0.0, -2.277], [-4.783, 2.761, -2.277], [0.0, 0.0, -2.277], [-1.594, 2.761, -2.277], [-3.188, 5.522, -2.277], [-4.783, -2.761, -0.32], [-6.377, 0.0, -0.32], [-3.188, 0.0, -0.32], [-4.783, 2.761, -0.32], [0.0, 0.0, -0.32], [-1.594, 2.761, -0.32], [-3.188, 5.522, -0.32], [-6.377, -3.682, 0.32], [-1.594, 4.602, 0.32], [-4.783, -0.92, 0.32], [-6.377, 1.841, 0.32], [-1.594, -0.92, 0.32], [-3.188, 1.841, 0.32], [-4.783, 4.602, 0.32], [-6.377, -3.682, 2.277], [-1.594, 4.602, 2.277], [-4.783, -0.92, 2.277], [-6.377, 1.841, 2.277], [-1.594, -0.92, 2.277], [-3.188, 1.841, 2.277], [-4.783, 4.602, 2.277], [-4.783, -2.761, 2.917], [-6.377, 0.0, 2.917], [-3.188, 0.0, 2.917], [-4.783, 2.761, 2.917], [0.0, 0.0, 2.917], [-1.594, 2.761, 2.917], [-3.188, 5.522, 2.917], [-4.768, -2.794, 4.8], [-6.364, 0.043, 4.941], [-3.177, 0.024, 4.872], [-4.81, 2.686, 4.845], [-0.026, 0.005, 4.934], [-1.599, 2.811, 5.016], [-3.189, 5.492, 4.83], [-6.324, -3.666, 5.51], [-1.591, 4.724, 5.546], [-4.742, -0.945, 5.464], [-6.403, 1.883, 5.647], [-1.635, -0.964, 5.528], [-3.235, 1.832, 5.556], [-4.786, 4.555, 5.504], [-1.537, 3.001, 7.658], [-4.808, 3.534, 7.687], [-4.76, -1.783, 7.688], [-6.22, -3.313, 7.498], [-6.38, 2.186, 7.692], [-3.471, 6.552, 7.815], [-3.253, 2.17, 7.582], [-1.549, 4.908, 7.793], [-4.573, 5.221, 8.925], [-6.195, -4.961, 8.514], [-1.566, -0.247, 9.019], [-6.449, 0.485, 8.735], [-4.768, -0.45, 9.171], [-3.205, 0.849, 9.06], [-2.607, 4.622, 9.97], [-5.674, -4.412, 10.342], [-4.394, -2.376, 10.549], [-7.341, 0.814, 10.533], [-2.62, 2.202, 10.511], [-6.142, 2.362, 10.958], [-2.667, 7.941, 11.238], [-0.849, 2.581, 11.194], [-3.672, 5.419, 12.682], [-6.874, -0.292, 12.72], [-3.615, 2.259, 12.664], [-6.8, 2.689, 13.362], [-3.68, -0.806, 13.029], [-0.728, 2.13, 13.668], [-5.933, 5.052, 14.817], [-2.87, 7.67, 14.902], [-2.58, 4.272, 14.778], [-5.406, 1.113, 14.9], [-3.843, -0.736, 16.455], [-0.527, 1.902, 16.583], [-3.674, 5.492, 16.814], [-6.744, 2.624, 16.726], [-6.9, -0.491, 16.961], [-3.638, 2.331, 16.95], [-4.469, -3.248, 18.672], [-1.264, -0.473, 18.676], [-4.423, -0.072, 18.834], [-1.2, 2.656, 18.888], [-6.143, 1.929, 19.12], [-2.964, 4.691, 19.146], [-6.69, -0.644, 20.71], [-3.515, 2.078, 20.706], [-3.064, -1.62, 20.784], [-6.309, -4.318, 20.797], [-6.201, 1.999, 22.332], [-3.078, 4.812, 22.046], [-4.355, -0.169, 22.671], [-1.094, 2.577, 22.709], [-1.242, -0.434, 22.881], [-4.482, -3.252, 22.853]]}, "structure_relaxed_in_r2scan": {"lattice_angstrom": [[-1.594, 8.284, 0.0], [-6.377, -5.523, 0.0], [1.278, 3.268, 39.636]], "species": ["Y", "Y", "Ge", "Ge", "Ge", "Ge", "Ge", "Y", "Y", "Y", "Y", "N", "N", "N", "N", "N", "N", "N", "Ga", "Ga", "Ga", "Ga", "Ga", "Ga", "Ga", "N", "N", "N", "N", "N", "N", "N", "Ga", "Ga", "Ga", "Ga", "Ga", "Ga", "Ga", "N", "N", "N", "N", "N", "N", "N", "Ga", "Ga", "Ga", "Ga", "Ga", "Ga", "Ga", "N", "N", "N", "N", "N", "N", "N", "Ga", "Ga", "Ga", "Ga", "Ga", "Ga", "Ga", "N", "N", "N", "N", "N", "N", "N", "Ga", "Ga", "Ga", "Ga", "Ga", "Ga", "Ga", "N", "N", "N", "N", "N", "N", "N", "Ga", "Ga", "Ga", "Ga", "Ga", "Ga", "Ga", "N", "N", "N", "N", "N", "N", "N", "Ga", "Ga", "Ga", "Ga", "Ga", "Ga", "Ga", "Ga", "Ga", "Ga", "N", "N", "Ga", "N", "N", "N", "Ga", "N", "Ga", "N", "Ga", "Y", "N", "Y", "N", "N", "Ge", "Y", "Ge", "Ge", "Y", "Y", "Ge", "Ge", "Ge", "Y", "Y", "Ge", "Ge", "Ge", "Ge", "Ge", "Ge", "Y", "Y", "Y", "Y", "Ge", "Ge", "Ge", "Ge", "Y", "Y", "Ge", "Ge", "Ge", "Ge", "Ge", "Ge", "Y", "Y"], "cartesian_positions_angstrom": [[-1.902, 2.04, -15.468], [-4.856, -0.799, -15.405], [-5.04, 2.563, -15.272], [-1.632, -1.467, -14.574], [-1.471, 4.906, -14.62], [-5.402, -3.779, -14.3], [-4.092, 1.248, -13.536], [-6.85, 1.662, -12.92], [-3.979, 4.214, -12.774], [-6.254, -1.825, -12.317], [-1.735, 0.608, -12.306], [-1.529, 2.712, -10.871], [-6.392, 0.014, -10.833], [-1.603, 8.202, -10.812], [-3.259, 5.431, -10.756], [-4.827, 2.857, -10.748], [-4.827, -2.693, -10.706], [-3.101, 0.022, -10.624], [-1.641, 4.609, -10.095], [-3.241, 1.911, -10.096], [-6.343, 1.851, -10.045], [-4.719, -0.842, -10.045], [-6.335, -3.747, -10.031], [-1.582, -1.062, -10.001], [-4.873, 4.644, -9.985], [-1.594, 4.593, -8.137], [-3.193, 1.868, -8.128], [-6.377, 1.837, -8.109], [-6.38, -3.702, -8.1], [-4.786, -0.9, -8.098], [-1.58, -0.947, -8.073], [-4.805, 4.617, -8.052], [-3.18, 0.017, -7.48], [-6.385, -0.003, -7.465], [-1.598, 2.759, -7.472], [-4.786, 2.766, -7.452], [-4.8, -2.741, -7.445], [-7.968, 2.747, -7.442], [-3.187, 5.501, -7.436], [-4.791, -2.755, -5.504], [-6.383, -0.0, -5.518], [-3.186, 0.004, -5.524], [-4.786, 2.758, -5.509], [0.001, -0.001, -5.504], [-1.595, 2.761, -5.523], [-3.187, 5.515, -5.499], [-6.381, -3.68, -4.861], [-1.593, 4.598, -4.859], [-4.782, -0.913, -4.866], [-6.378, 1.838, -4.86], [-1.598, -0.921, -4.864], [-3.188, 1.841, -4.865], [-4.789, 4.601, -4.862], [-6.377, -3.682, -2.917], [-1.594, 4.602, -2.917], [-4.783, -0.92, -2.917], [-6.377, 1.841, -2.917], [-1.594, -0.92, -2.917], [-3.188, 1.841, -2.917], [-4.783, 4.602, -2.917], [-4.783, -2.761, -2.277], [-6.377, 0.0, -2.277], [-3.188, 0.0, -2.277], [-4.783, 2.761, -2.277], [0.0, 0.0, -2.277], [-1.594, 2.761, -2.277], [-3.188, 5.522, -2.277], [-4.783, -2.761, -0.32], [-6.377, 0.0, -0.32], [-3.188, 0.0, -0.32], [-4.783, 2.761, -0.32], [0.0, 0.0, -0.32], [-1.594, 2.761, -0.32], [-3.188, 5.522, -0.32], [-6.377, -3.682, 0.32], [-1.594, 4.602, 0.32], [-4.783, -0.92, 0.32], [-6.377, 1.841, 0.32], [-1.594, -0.92, 0.32], [-3.188, 1.841, 0.32], [-4.783, 4.602, 0.32], [-6.377, -3.682, 2.277], [-1.594, 4.602, 2.277], [-4.783, -0.92, 2.277], [-6.377, 1.841, 2.277], [-1.594, -0.92, 2.277], [-3.188, 1.841, 2.277], [-4.783, 4.602, 2.277], [-4.783, -2.761, 2.917], [-6.377, 0.0, 2.917], [-3.188, 0.0, 2.917], [-4.783, 2.761, 2.917], [0.0, 0.0, 2.917], [-1.594, 2.761, 2.917], [-3.188, 5.522, 2.917], [-4.781, -2.8, 4.796], [-6.371, 0.018, 4.94], [-3.177, 0.012, 4.854], [-4.8, 2.684, 4.812], [-0.014, 0.023, 4.924], [-1.599, 2.806, 4.937], [-3.175, 5.473, 4.817], [-6.364, -3.63, 5.548], [-1.593, 4.67, 5.614], [-4.739, -0.957, 5.501], [-6.389, 1.87, 5.61], [-1.62, -0.967, 5.494], [-3.207, 1.838, 5.53], [-4.787, 4.552, 5.485], [-1.617, 2.937, 8.095], [-4.766, 3.499, 7.655], [-4.68, -1.894, 7.708], [-6.275, -3.277, 7.544], [-6.342, 2.153, 7.626], [-3.432, 6.524, 7.736], [-3.267, 2.11, 7.486], [-1.592, 4.918, 7.8], [-4.634, 5.276, 8.833], [-6.112, -4.986, 8.448], [-1.521, -0.294, 8.991], [-6.43, 0.456, 8.665], [-4.778, -0.49, 9.146], [-3.215, 0.738, 8.887], [-2.644, 4.917, 9.971], [-5.392, -4.54, 10.222], [-4.478, -2.453, 10.565], [-7.245, 0.914, 10.539], [-2.346, 2.493, 10.026], [-5.972, 2.338, 10.917], [-2.49, 8.246, 11.125], [-0.968, 2.993, 11.263], [-3.691, 5.693, 12.675], [-6.88, -0.088, 12.677], [-3.596, 2.517, 12.726], [-6.632, 2.798, 13.603], [-3.714, -0.516, 12.769], [-0.578, 2.074, 13.472], [-5.975, 5.413, 14.737], [-2.97, 7.866, 14.818], [-2.636, 4.547, 14.722], [-4.8, 0.634, 14.764], [-3.694, -0.728, 16.696], [-0.6, 2.116, 16.489], [-3.592, 5.582, 16.788], [-6.765, 2.867, 16.531], [-6.851, -0.265, 16.866], [-3.677, 2.498, 16.864], [-4.472, -3.082, 18.6], [-1.221, -0.307, 18.634], [-4.395, 0.147, 18.894], [-1.15, 2.847, 18.842], [-6.199, 2.159, 19.088], [-2.928, 4.843, 19.105], [-6.638, -0.494, 20.691], [-3.52, 2.281, 20.679], [-3.016, -1.548, 20.703], [-6.375, -4.096, 20.718], [-6.15, 2.124, 22.271], [-2.998, 4.88, 22.057], [-4.293, -0.009, 22.658], [-1.118, 2.815, 22.667], [-1.182, -0.264, 22.777], [-4.49, -3.123, 22.785]]}}], "notes_on_the_results": {"notes": ["in cell 1 one or more of the contact's atoms have at least four N neighbours, as in their nitride, which the mixed layer's thickness can miss; the barrier is that of this reacted interface", "the search could add or remove atoms at the chemical potentials given, as if from a reservoir, and the interface energy includes what that gained; had the two crystals been their only source, with pure elements left over, the same cells would give 1.87 J/m², or less if those elements reacted in turn"]}, "run_times": ["structure search with the learned potential PET-MAD (163 atoms): 803 s on 16 vCPUs (AMD EPYC).", "r²SCAN relaxation in our DFT code (163 atoms): 391 s on 16 vCPUs (Intel Xeon).", "r²SCAN single point in our DFT code (163 atoms): 1,070 s on 16 vCPUs (AMD EPYC)."]}